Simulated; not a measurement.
{"formula": "MgTeO4", "space_group": "P2/c", "property": "dielectric response", "method": {"name": "r²SCAN perturbation theory, at 0 K", "program": "dft", "known_error": "In our tests against measurements, in r²SCAN, electronic permittivities of main-group and closed-shell compounds were typically 4% too high (65 crystals), and static ones under 20 were 4% off (85, mostly measured at room temperature)."}, "notes": ["The indices and the reflectance, at normal incidence, hold well below the gap and above the vibrations, and the polarisability is by Clausius and Mossotti's relation. A single permittivity is a mean over directions, and the single index and the reflectance follow from the mean electronic permittivity. The principal indices are listed lowest first, and the birefringence is their spread.", "Tensors have x along a and y in the plane of a and b, and a Born tensor is that of the atom at its site's listed position, with a row for each direction of the field. An element's sites are numbered in the structure's order.", "The listed frequencies are harmonic, at Γ and transverse, with each degenerate set given once. Stability away from Γ wasn't calculated.", "The values leave out spin–orbit coupling.", "The remaining notes are on the crystal's structure and ground state.", "The gap in r²SCAN is typically 20 to 30% too narrow, by our tests."], "structure": {"cell": {"a": 4.689, "b": 5.599, "c": 5.038, "beta": 93.11}, "sites": [["Mg", "2e", 0, 0.1525, 0.25], ["Te", "2f", 0.5, 0.6662, 0.25], ["O", "4g", 0.24, 0.1229, 0.5949], ["O", "4g", 0.2818, 0.395, 0.0665]], "relaxed_in": "r²SCAN", "starting_structure": "a calculated one from the Materials Project"}, "values": {"static_permittivity": 9.68, "electronic_permittivity": 3.6, "ionic_permittivity": 6.08, "refractive_index": 1.9, "principal_refractive_indices": [1.813, 1.904, 1.972], "birefringence": 0.159, "reflectance_below_the_gap": 0.096, "electronic_polarisability_Å3_per_formula_unit": 7.32, "static_permittivity_tensor": [[8.56, 0, -0.39], [0, 9.53, 0], [-0.39, 0, 11.0]], "electronic_permittivity_tensor": [[3.3, 0, 0.09], [0, 3.63, 0], [0.09, 0, 3.88]], "born_charges_e": [{"site": "Mg", "mean": 2.4, "tensor": [[2.64, 0, 0.01], [0, 2.38, 0], [0.12, 0, 2.18]]}, {"site": "Te", "mean": 4.82, "tensor": [[3.75, 0, 0.08], [0, 4.86, 0], [-0.02, 0, 5.84]]}, {"site": "O1", "mean": -1.77, "tensor": [[-1.76, -0.44, -0.32], [-0.54, -1.9, -0.22], [-0.25, -0.01, -1.66]]}, {"site": "O2", "mean": -1.84, "tensor": [[-1.44, -0.2, 0.28], [-0.21, -1.72, -0.4], [0.2, -0.56, -2.35]]}], "infrared_active_frequencies_cm-1": [206, 235, 272, 283, 318, 368, 371, 421, 488, 536, 561, 565, 618, 754, 773], "permittivity_that_each_adds": [0.15, 0.42, 1.17, 0.93, 0.22, 0.29, 0.74, 1.0, 0.2, 0.04, 0.36, 0.11, 0.12, 0.24, 0.1], "other_optical_frequencies_cm-1": [165, 197, 209, 246, 273, 302, 326, 331, 395, 430, 430, 467, 521, 547, 666, 689, 786, 820], "highest_polar_longitudinal_frequency_cm-1": 852}, "ground_state": {"method": "r²SCAN", "program": "dft", "energy_above_hull_meV_per_atom": 0, "magnetic_order": "none"}, "notes_on_the_results": {"notes": ["Of the 6.08 that the ions add to the mean permittivity, 1.17 comes from the vibration at 272 cm⁻¹ (kinetic energy 56% O and 41% Mg), 1.00 from that at 421 cm⁻¹ (50% O and 50% Mg) and 0.93 from that at 283 cm⁻¹ (81% Mg and 14% O). The lowest vibration that adds 0.1 or more is at 206 cm⁻¹ (83% O and 16% Mg), and adds 0.15. The polar vibrations' mean frequency, weighted by what each adds and taken over inverse squares, is 326 cm⁻¹.", "The lowest optical vibration's kinetic energy is 73% Te and 24% O, and the highest one's 93% O.", "The structure's symmetry forbids piezoelectricity."]}, "run_times": {"this_property": ["r²SCAN DFPT Γ-point phonons, permittivity and Born charges with their ground state (12 atoms, 108 k-points, further k-points of its own for the field's response): 76 s on 4 vCPUs (AMD EPYC)."]}}